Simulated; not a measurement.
{"formula": "TiRh3", "space_group": "Pm-3m", "property": "relaxed structure and ground state", "method": {"name": "r²SCANh", "program": "dft", "in_general": "The crystal is relaxed with density functional theory in a plane-wave PAW code, using r²SCANh, a hybrid of r²SCAN with a tenth of exact exchange, with spin. DFT starts from a learned potential's guess (PET-MAD or PET-OMat) where that lies near the starting structure, and from the starting structure too where the guess goes far. A few collinear magnetic orders are tried wherever a moment survives, and the relaxation keeps the starting symmetry unless such an order lowers it. All this is at 0 K, for perfectly ordered crystals, without zero-point energy, spin–orbit coupling, a Hubbard U or long-range dispersion forces. Here r²SCAN relaxes each crystal first and searches its magnetic orders. r²SCANh then relaxes it again on a coarser k-mesh, and its energy is corrected to the usual mesh by the change that r²SCAN shows between the two. That leaves an error of about 2 meV per atom in an insulator, and up to 20 in a metal. Where both functionals give a crystal no moments and a gap of over 0.15 eV, and r²SCAN shows that the coarser mesh displaces its structure, that is corrected in the same way."}, "notes": ["r²SCANh began from r²SCAN's result, and ran on a coarser k-mesh. Its energy is corrected to the usual mesh by the change that r²SCAN shows between the two, which in a metal leaves it uncertain by 5 to 20 meV per atom."], "structure": {"cell": {"a": 3.807}, "sites": [["Ti", "1a", 0, 0, 0], ["Rh", "3c", 0, 0.5, 0.5]], "relaxed_in": "r²SCANh", "starting_structure": "a measured one from the Crystallography Open Database", "before_relaxation": {"space_group": "Pm-3m", "cell": {"a": 3.822}, "sites": [["Ti", "1a", 0, 0, 0], ["Rh", "3c", 0, 0.5, 0.5]]}}, "values": {"volume_Å3_per_atom": 13.79, "density_g_per_cm3": 10.74, "band_gap_eV": 0.0, "magnetic_order": "none"}, "measured": ["Measured at an unlisted temperature: a = 3.822 Å (Transactions of the American Institute of Mining, Metallurgical and Petroleum Engineers 215, 976, 1959; COD 1537861). The relaxed volume is 1.2% smaller."], "notes_on_the_results": {"notes": ["Relaxed TiRh₃: space group Pm-3m, 4 atoms in the primitive cell, 13.79 Å³ per atom, 10.74 g/cm³", "Neighbours: Ti has 12 Rh at 2.69 Å [cuboctahedron]. Rh has 4 Ti at 2.69 Å and 8 Rh at 2.69 Å [cuboctahedron]. The shortest Ti–Ti distance is 3.81 Å.", "Formation energy: −0.750 eV per atom, from hcp Ti (space group P6_3/mmc) and fcc Rh (space group Fm-3m).", "Magnetism: no moments. No lower state with moments came from a search in r²SCAN, or from a start with high spins in r²SCANh.", "r²SCAN had relaxed the crystal to 13.94 Å³ per atom.", "Band gap (r²SCANh): none, so it is a metal."]}, "run_times": {"this_calculation": ["r²SCAN single point, 19 runs: from 4 s (4 atoms, 256 k-points, spin-polarised) to 23 s (8 atoms, 432 k-points, spin-polarised, light settings) on 4 vCPUs, summing to 2.7 min.", "r²SCAN relaxation, 2 runs (4 atoms): 5 s (686 k-points, 5 steps) and 12 s (3,456 k-points, 4 steps) on 4 vCPUs (AMD EPYC).", "r²SCANh single point, 3 runs (4 atoms, 500 k-points): from 14 s to 72 s (spin-polarised) on 16 vCPUs (AMD EPYC), summing to 2.1 min.", "r²SCANh relaxation (4 atoms, 500 k-points, 4 steps): 44 s on 16 vCPUs (AMD EPYC).", "Together these used 57 vCPU-minutes."]}}